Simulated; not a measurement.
{"title": "HF turning OH into H₂O, with H₂O as the proton's relay, on hydroxylated α-Al₂O₃(1-102), with 4.1 terminal OH and 4.1 bridging OH per nm²", "sort": "an anion's removal by an acid", "process": "chemical etching, by neutral molecules or atoms in a vacuum, with no ions, light or solvent", "equation": "*Al + *OH + HF(g) + H₂O(g) → *Al–F + H₂O(g) + H₂O(g)", "notation": "A star marks an atom that is bound to the rest of the solid, a dot a dangling bond, and (g) one molecule or atom in the gas.", "surface": "hydroxylated α-Al₂O₃(1-102), with 4.1 terminal OH and 4.1 bridging OH per nm².", "molecules": ["HF, hydrogen fluoride", "H₂O, water"], "series": [{"series": "A molecule parts over two of the surface's atoms (the proton's relay: H₂O; the surface: hydroxylated α-Al₂O₃(1-102), with 4.1 terminal OH and 4.1 bridging OH per nm²; the atoms to which its halves are drawn: Al and OH)", "what_changes": "the etchant", "here": "HF"}, {"series": "A molecule parts over two of the surface's atoms (the etchant: HF; the surface: hydroxylated α-Al₂O₃(1-102), with 4.1 terminal OH and 4.1 bridging OH per nm²; the atoms to which its halves are drawn: Al and OH)", "what_changes": "the proton's relay", "here": "H₂O"}, {"series": "A molecule parts over two of the surface's atoms (the etchant: HF; the proton's relay: H₂O; the atoms to which its halves are drawn: a cation and OH)", "what_changes": "the surface and its site", "here": "hydroxylated α-Al₂O₃(1-102), with 4.1 terminal OH and 4.1 bridging OH per nm²; Al and OH"}], "method": {"slab": "The slab was cut from the bulk crystal, with 3 layers of five planes, of which the lowest is held. Water was split on it, at places that were sought with the learned potential PET-MAD and ranked in r²SCAN+rVV10. Its back has the same ending, which is held too. For this record DFT relaxed all but the 65 held atoms of the slab's 180 (Al₆₀H₂₀O₁₀₀), in a periodic cell of 10.80 by 11.29 Å at 87° (1.22 nm²) that is 30 Å high. The cell's sides and the held atoms' places were set beforehand, with our DFT code, another plane-wave PAW code.", "dft": "Plane-wave PAW DFT in VASP 6.6.1, with a cutoff of 500 eV, the Γ point alone, Gaussian smearing of 0.01 eV and a dipole correction. Each gas is one molecule in a box, at the same cutoff. The PAW datasets are VASP's Al, F_GW_new, H_GW and O_GW_new, whose projectors are applied in real space on slabs. Structures were converged on r²SCAN+rVV10's own forces, to 0.03 eV/Å unless a doubt says otherwise, by our optimiser, in which a learned potential only chooses the next point. Each energy is then a single point from a fresh start, with its total moment held at a whole number. Where a closed shell on a slab had orbitals that polarise easily, or a narrow gap, a start with opposed moments was tried too, and a triplet if that won, if the gap was narrow or, in r²SCAN+rVV10, if one atom had filled and empty levels close together. A molecule with a small gap was tried at other total moments. Other methods began from r²SCAN+rVV10's moments, and on a slab kept an open shell's total. The lowest state is given, and that search can miss a lower one. The values in HSE06-D3(BJ), rev-vdW-DF2 and RPBE are such single points on r²SCAN+rVV10's structures, and not those methods' own minima or saddles. RPBE has no dispersion term, so can put a state that dispersion binds, as it does a large adsorbed molecule, far too high. Short launches in RPBE start each run, seed its spins, and print the charges of r²SCAN+rVV10's orbitals, which they then hold still. Their energies and forces, of which VASP can warn, aren't used. HSE06's exact exchange is on VASP's coarser grid (PRECFOCK = Fast), which by an estimate puts about 1% of such cases off by 0.02 to 0.05 eV, or over 10% of a small value.", "search": "Paths were searched with the potential PET-MAD (PET-MAD-S 1.6, learned from r²SCAN without spin), with D3(BJ) added. From 9 choices of reacting atoms it relaxed 179 poses with the bonds half made, tried to climb from 29 of them to saddles, and drove the bonds from 16 other starts, and found 4 paths, repeats included. The choices were of these sorts: over two bonded atoms; over two atoms that aren't bonded. 3 of the lowest paths were then tried in DFT. The record gives one that runs downhill from the gas if there is one, and otherwise the lowest, preferring those without side reactions. Each saddle has a negative curvature in DFT, and was followed down on both sides. A lower path, or another reaction altogether, may exist. Any barrier between the gas and the path's start wasn't searched for in DFT. Beside those counts, a second search from 40 new starts, with another learned potential, offered DFT one further path. The path that is given came from it. The lowest product was also sought by a second search, from new starts.", "zero_point_terms": "They are harmonic, from the vibrations of 14 atoms at and around the reacting bonds, with all the others held. DFT's are from central differences of 0.03 Å, which soften the turning of an X–H, so that a free H₂'s or HF's reads up to about 200i cm⁻¹. "}, "known_errors": ["This sort of step hasn't been checked against measurements. Where 17 saddles from the same search were set against experiments, mostly for small molecules on silicon and metals, r²SCAN+rVV10's energy from the gas was off by 0.38 eV on average (70% of their mean size), and too low in 16. These checks, and any counts of repeated searches, are from calculations in our DFT code, another code. The quickest 26 of 28 steps that were searched afresh in both codes had the same sort of outcome, though in one a search found only a part of the path. Their r²SCAN+rVV10 barriers and other energies differed by a mean 0.018 eV (under 2%), and by at most 0.05 eV but for two reaction energies (0.13 and 0.28 eV), whose searches probably found different products. The other 2 weren't compared.", "In a random 44 steps with a whole barrier, a harder search from another seed moved that by a mean 0.04 eV (3%), and lowered no highest saddle by over 0.05 eV, but in two it found only a barrier 0.3 or 0.5 eV (5 or 48%) higher. Of eight with a partial or stray path, it lowered one by 1.05 eV (75% of those barriers' mean). Of 11 with no barrier, it gave a saddle in one. ", "Energies are electronic ones, extrapolated to no smearing, with no zero-point, thermal or entropy terms and no spin–orbit coupling. They hold for this slab and coverage, and the slab's size wasn't varied for this case."], "doubts": ["Some of these results are doubtful; see the notes after them."], "reacting_bonds": {"mechanism_searched": "The molecule's F goes to Al. Its H goes to OH, which leaves as H₂O. The proton goes by way of H₂O, which takes it and gives up one of its own.", "site_and_mechanism": "over two bonded atoms", "bonds_to_form": ["Al151–F181", "O183–H182", "O173–H184"], "bonds_to_break": ["F181–H182", "O183–H184"], "bonds_free_to_break_or_stay": ["O173–Al151"]}, "outcome": "Two saddles were found on the path. The step's largest rise is from the path's end to the products apart.", "values": [{"quantity": "barrier, for a later part of the step", "definition": "The energy of saddle 2 less that of the adsorbed complex. It's the path's largest rise from a minimum to a later saddle. The path itself starts 0.64 eV above the latter, and no barrier between those two was calculated.", "eV": {"r²SCAN+rVV10": 0.92, "HSE06-D3(BJ)": 0.93, "rev-vdW-DF2": 0.78, "RPBE": 0.78}, "agreement": "The slab's 3 methods with dispersion span 0.15 eV, or 16% of r²SCAN+rVV10's value.", "zero_point_term_to_add_eV": {"r²SCAN+rVV10": 0.01}}, {"quantity": "saddle's energy from the gas, for a later part of the step", "definition": "The energy of saddle 2 less that of the reactants apart. It's negative where the saddle lies below the gas's level.", "eV": {"r²SCAN+rVV10": -1.92, "HSE06-D3(BJ)": -1.72, "rev-vdW-DF2": -1.76, "RPBE": -0.77}, "agreement": "The slab's 3 methods with dispersion agree on the sign, and span 0.20 eV, or 10% of r²SCAN+rVV10's value. RPBE, without dispersion, has the same sign as r²SCAN+rVV10.", "zero_point_term_to_add_eV": {"r²SCAN+rVV10": 0.23}}, {"quantity": "reverse barrier, for a part of the step", "definition": "The energy of saddle 2 less that of the path's end. It's the largest such rise on the way back from the path's end.", "eV": {"r²SCAN+rVV10": 2.5, "HSE06-D3(BJ)": 2.4, "rev-vdW-DF2": 2.2, "RPBE": 1.95}, "agreement": "The slab's 3 methods with dispersion span 0.30 eV, or 12% of r²SCAN+rVV10's value.", "zero_point_term_to_add_eV": {"r²SCAN+rVV10": -0.06}}, {"quantity": "largest rise", "definition": "Each method's own largest rise from one state to a later one, between the reactants and the products, among the states that it calculated. In r²SCAN+rVV10 it's from the path's end to the products apart.", "eV": {"r²SCAN+rVV10": 3.87, "HSE06-D3(BJ)": 3.61, "rev-vdW-DF2": 3.44, "RPBE": 2.11}, "agreement": "The slab's 3 methods with dispersion span 0.43 eV, or 11% of r²SCAN+rVV10's value.", "zero_point_term_to_add_eV": {"r²SCAN+rVV10": -0.28}}, {"quantity": "adsorption energy", "definition": "The energy of the adsorbed complex less that of the reactants apart. It's negative where the gas binds, before it reacts. Only places near the reacting sites were searched.", "eV": {"r²SCAN+rVV10": -2.85, "HSE06-D3(BJ)": -2.65, "rev-vdW-DF2": -2.54, "RPBE": -1.55}, "agreement": "The slab's 3 methods with dispersion agree on the sign, and span 0.31 eV, or 11% of r²SCAN+rVV10's value. RPBE, without dispersion, has the same sign as r²SCAN+rVV10.", "zero_point_term_to_add_eV": {"r²SCAN+rVV10": 0.22}}, {"quantity": "reaction energy", "definition": "The energy of the products apart less that of the reactants apart. It's negative where the step releases energy. The surface after was relaxed from this path's end, and may not be in its lowest form.", "eV": {"r²SCAN+rVV10": -0.56, "HSE06-D3(BJ)": -0.51, "rev-vdW-DF2": -0.52, "RPBE": -0.62}, "agreement": "The slab's 3 methods with dispersion agree on the sign, and span 0.05 eV, or 9% of r²SCAN+rVV10's value. RPBE, without dispersion, has the same sign as r²SCAN+rVV10.", "zero_point_term_to_add_eV": {"r²SCAN+rVV10": 0.01}}, {"quantity": "reaction energy before anything leaves", "definition": "The energy of the path's end less that of the reactants apart.", "eV": {"r²SCAN+rVV10": -4.43, "HSE06-D3(BJ)": -4.12, "rev-vdW-DF2": -3.96, "RPBE": -2.73}, "agreement": "The slab's 3 methods with dispersion agree on the sign, and span 0.47 eV, or 11% of r²SCAN+rVV10's value. RPBE, without dispersion, has the same sign as r²SCAN+rVV10.", "zero_point_term_to_add_eV": {"r²SCAN+rVV10": 0.29}}, {"quantity": "desorption energy of what leaves", "definition": "The energy of the products apart less that of the path's end. It includes the surface's relaxation afterwards, and no barrier to it was searched for.", "eV": {"r²SCAN+rVV10": 3.87, "HSE06-D3(BJ)": 3.61, "rev-vdW-DF2": 3.44, "RPBE": 2.11}, "agreement": "The slab's 3 methods with dispersion agree on the sign, and span 0.43 eV, or 11% of r²SCAN+rVV10's value. RPBE, without dispersion, has the same sign as r²SCAN+rVV10.", "zero_point_term_to_add_eV": {"r²SCAN+rVV10": -0.28}}], "notes": ["Where two minima follow each other on the path, the saddle between them wasn't located. They can differ in conformation or in bonding.", "A separate search over sites and conformers found no product of this equation alone that lies more than 0.05 eV below this path's.", "In the potential, 3 of the 4 paths that were found reached the product with no saddle.", "No rate is given, since the barrier or the vibrations that were calculated don't support one."], "states": {"about": "All of these are r²SCAN+rVV10's, unless a key names another method. An atom's number is its place in the cell, and a bonded neighbour is any atom within about 1.3 times the sum of the covalent radii, which at a saddle can be a mere contact. Energies count from the surface before the step, with any arriving gas far away. An imaginary wavenumber is from DFT's curvature along a direction that the optimiser's model gave, so its size is roughly a lower limit. Stiff vibrations are the harmonic ones above 1300 cm⁻¹, of the atoms around the reacting bonds alone. A slab's gap and edges are those of the whole thin slab at its k-points, surface states and underside included, so they aren't the material's own. Where a molecule has no bound empty level, its LUMO is a state of its box. The dipole is the whole cell's, and is positive where its positive end is on top. Bader's charges are from VASP's smooth valence density, in basins that critic2 found, and in tests lay up to 0.23 e from those of our DFT code (about 6% of Si's, and 10% of H's). ", "in_order": [{"state": "the surface before the step", "is": "a minimum", "lengths_Å": {"O173–Al151": 1.79}, "stiff_vibrations_per_cm": [2850, 3858], "bonded_neighbours_Å": {"Al151": "O173 1.79, O156 1.86, O162 1.90, O144 1.96, O136 1.98, O125 2.12", "O173": "H178 0.96, Al151 1.79"}, "bader_charges_e": {"Al151": 2.52, "O173": -1.42}, "gap_eV": {"r²SCAN+rVV10": 5.19, "HSE06-D3(BJ)": 6.15}, "band_edges_from_the_vacuum_eV": {"r²SCAN+rVV10": {"highest_filled": -6.54, "lowest_empty": -1.35}, "HSE06-D3(BJ)": {"highest_filled": -7.38, "lowest_empty": -1.23}}, "dipole_e_Å": 0.0}, {"state": "the first arriving gas", "is": "a molecule of HF", "lengths_Å": {"F181–H182": 0.92}, "stiff_vibrations_per_cm": [4055], "bonded_neighbours_Å": {"F181": "H182 0.92", "H182": "F181 0.92"}, "bader_charges_e": {"F181": -0.77, "H182": 0.77}, "homo_lumo_gap_eV": {"r²SCAN+rVV10": 9.72, "HSE06-D3(BJ)": 10.73}}, {"state": "the second arriving gas", "is": "a molecule of H₂O", "lengths_Å": {"O183–H184": 0.96}, "stiff_vibrations_per_cm": [1629, 3778, 3882], "bonded_neighbours_Å": {"O183": "H184 0.96, H185 0.96", "H184": "O183 0.96"}, "bader_charges_e": {"O183": -1.25, "H184": 0.62}, "homo_lumo_gap_eV": {"r²SCAN+rVV10": 7.19, "HSE06-D3(BJ)": 7.95}}, {"state": "the adsorbed complex", "is": "a minimum off the path, the lowest that was found with the gas whole, which may lie at another site", "energy_eV": -2.85, "lengths_Å": {"O183–H182": 2.64, "F181–H182": 0.98, "O183–H184": 1.0, "O183–Al147": 1.86, "H182–O159": 1.48}, "stiff_vibrations_per_cm": [1567, 2790, 2834, 3069, 3166, 3845], "bonded_neighbours_Å": {"Al147": "O157 1.78, O183 1.86, O137 1.89, O163 1.96, O119 2.00, O144 2.03", "O159": "Al148 1.79, Al152 1.91, Al131 1.96", "F181": "H182 0.98", "H182": "F181 0.98", "O183": "H185 1.00, H184 1.00, Al147 1.86", "H184": "O183 1.00"}, "bader_charges_e": {"Al147": 2.51, "O159": -1.61, "F181": -0.84, "H182": 0.76, "O183": -1.45, "H184": 0.7, "sum over the atoms from the gas": -0.12}, "gap_eV": {"r²SCAN+rVV10": 5.16, "HSE06-D3(BJ)": 6.15}, "dipole_e_Å": -0.14, "other_bonds_since_the_reactants": "Al147–O183 formed"}, {"state": "the path's start", "is": "a minimum", "energy_eV": -2.2, "lengths_Å": {"Al151–F181": 4.77, "O183–H182": 1.56, "O173–H184": 1.06, "F181–H182": 0.97, "O183–H184": 1.44, "O173–Al151": 1.91}, "other_bonds_since_the_reactants": "Al147–O183 formed"}, {"state": "saddle 1", "is": "a saddle", "energy_eV": -2.06, "lengths_Å": {"Al151–F181": 4.03, "O183–H182": 1.46, "O173–H184": 0.99, "F181–H182": 0.99, "O183–H184": 1.96, "O173–Al151": 1.94}, "angles_deg": {"H182–F181–Al151": 69, "O173–Al151–F181": 41, "F181–H182–O183": 162, "H184–O183–H182": 60, "O183–H184–O173": 139, "Al151–O173–H184": 115}, "imaginary_wavenumber_per_cm": 340, "stiff_vibrations_per_cm": [1544, 2714, 2754, 3426, 3769, 3793], "bonded_neighbours_Å": {"Al151": "O156 1.85, O144 1.88, O162 1.89, O173 1.94, O136 1.94, O125 1.95", "O173": "H178 0.97, H184 0.99, Al151 1.94", "F181": "H182 0.99", "H182": "F181 0.99", "O183": "H185 0.96, Al147 1.83", "H184": "O173 0.99"}, "bader_charges_e": {"Al151": 2.52, "O173": -1.39, "F181": -0.82, "H182": 0.74, "O183": -1.41, "H184": 0.72}, "gap_eV": {"r²SCAN+rVV10": 5.14, "HSE06-D3(BJ)": 6.07}, "dipole_e_Å": -0.02, "other_bonds_since_the_reactants": "Al147–O183 formed"}, {"state": "intermediate 1", "is": "a minimum", "energy_eV": -2.38, "lengths_Å": {"Al151–F181": 3.6, "O183–H182": 1.05, "O173–H184": 1.18, "F181–H182": 1.36, "O183–H184": 2.6, "O173–Al151": 1.86}, "other_bonds_since_the_reactants": "Al147–O183 and F181–H184 formed"}, {"state": "intermediate 2", "is": "a minimum", "energy_eV": -2.6, "lengths_Å": {"Al151–F181": 3.76, "O183–H182": 0.99, "O173–H184": 1.06, "F181–H182": 3.02, "O183–H184": 2.69, "O173–Al151": 1.88}, "other_bonds_since_the_reactants": "Al147–O183 formed"}, {"state": "saddle 2", "is": "a saddle", "energy_eV": -1.92, "lengths_Å": {"Al151–F181": 3.78, "O183–H182": 0.99, "O173–H184": 1.02, "F181–H182": 3.03, "O183–H184": 3.29, "O173–Al151": 2.37}, "angles_deg": {"H182–F181–Al151": 57, "O173–Al151–F181": 38, "F181–H182–O183": 46, "H184–O183–H182": 98, "O183–H184–O173": 117, "Al151–O173–H184": 116}, "stiff_vibrations_per_cm": [1552, 1599, 2530, 2785, 2851, 3313, 3755], "bonded_neighbours_Å": {"Al151": "O156 1.83, O144 1.88, O162 1.90, O136 1.90, O125 1.92, O173 2.37", "O173": "H178 0.97, H184 1.02, Al151 2.37", "F181": "none", "H182": "O183 0.99", "O183": "H182 0.99, H185 1.03, Al147 1.89", "H184": "O173 1.02"}, "bader_charges_e": {"Al151": 2.51, "O173": -1.42, "F181": -0.79, "H182": 0.68, "O183": -1.42, "H184": 0.7}, "gap_eV": {"r²SCAN+rVV10": 5.18, "HSE06-D3(BJ)": 6.16}, "dipole_e_Å": -0.15, "other_bonds_since_the_reactants": "Al147–O183 formed"}, {"state": "the path's end", "is": "a minimum", "energy_eV": -4.43, "lengths_Å": {"Al151–F181": 1.78, "O183–H182": 1.03, "O173–H184": 0.97, "F181–H182": 2.86, "O183–H184": 4.41, "O173–Al151": 3.44}, "stiff_vibrations_per_cm": [1631, 1723, 2631, 2746, 2763, 3446, 3597], "bonded_neighbours_Å": {"Al151": "F181 1.78, O156 1.86, O162 1.90, O144 1.92, O136 1.94, O125 2.00", "O173": "H184 0.97, H178 1.02, Al150 1.89", "F181": "Al151 1.78", "H182": "O183 1.03", "O183": "H185 0.98, H182 1.03, Al147 1.93", "H184": "O173 0.97"}, "bader_charges_e": {"Al151": 2.52, "O173": -1.44, "F181": -0.86, "H182": 0.68, "O183": -1.41, "H184": 0.7}, "gap_eV": {"r²SCAN+rVV10": 5.2, "HSE06-D3(BJ)": 6.18}, "dipole_e_Å": 0.03, "other_bonds_since_the_reactants": "Al147–O183 and Al150–O173 formed"}, {"state": "the surface after the step", "is": "a minimum", "lengths_Å": {"Al151–F181": 1.73}, "stiff_vibrations_per_cm": [2816], "bonded_neighbours_Å": {"Al151": "F181 1.73, O156 1.85, O162 1.90, O136 1.97, O144 1.98, O125 2.11", "F181": "Al151 1.73"}, "bader_charges_e": {"Al151": 2.53, "F181": -0.86}, "gap_eV": {"r²SCAN+rVV10": 5.2, "HSE06-D3(BJ)": 6.17}, "band_edges_from_the_vacuum_eV": {"r²SCAN+rVV10": {"highest_filled": -6.8, "lowest_empty": -1.6}, "HSE06-D3(BJ)": {"highest_filled": -7.65, "lowest_empty": -1.48}}, "dipole_e_Å": -0.19}, {"state": "the first leaving gas", "is": "a molecule of H₂O", "lengths_Å": {"O173–H184": 0.96}, "stiff_vibrations_per_cm": [1631, 3781, 3884], "bonded_neighbours_Å": {"O173": "H178 0.96, H184 0.96", "H184": "O173 0.96"}, "bader_charges_e": {"O173": -1.23, "H184": 0.61}, "homo_lumo_gap_eV": {"r²SCAN+rVV10": 7.2, "HSE06-D3(BJ)": 7.96}}, {"state": "the second leaving gas", "is": "a molecule of H₂O", "lengths_Å": {"O183–H182": 0.96}, "stiff_vibrations_per_cm": [1628, 3780, 3883], "bonded_neighbours_Å": {"H182": "O183 0.96", "O183": "H185 0.96, H182 0.96"}, "bader_charges_e": {"H182": 0.61, "O183": -1.23}, "homo_lumo_gap_eV": {"r²SCAN+rVV10": 7.19, "HSE06-D3(BJ)": 7.95}}]}, "structures": {"about": "Positions in Å of the reacting groups and the atoms that hold them, with the vacuum along +z. The minima and saddles are r²SCAN+rVV10's. The slab is periodic in its plane, so two bonded atoms may be printed a cell apart.", "the path's start": "O125 6.96 1.38 15.03; O136 4.70 1.81 16.17; O144 6.37 3.79 16.19; Al147 5.63 5.52 16.90; Al150 3.12 1.01 16.65; Al151 6.52 2.01 16.84; O156 6.40 0.19 17.12; O162 8.37 2.03 17.20; O173 5.98 2.60 18.57; H178 6.28 2.10 19.34; F181 8.15 5.02 20.15; H182 7.49 5.04 19.45; O183 6.16 5.08 18.63; H184 6.12 3.64 18.72; H185 5.58 5.53 19.25", "saddle 1": "O125 6.96 1.37 15.02; O136 4.70 1.81 16.17; O144 6.37 3.79 16.21; Al147 5.63 5.53 16.93; Al150 3.12 1.01 16.65; Al151 6.52 2.01 16.81; O156 6.40 0.18 17.11; O162 8.37 2.03 17.20; O173 5.95 2.42 18.61; H178 6.17 1.71 19.23; F181 7.85 4.10 19.99; H182 7.29 4.66 19.40; O183 6.15 5.19 18.65; H184 6.31 3.27 18.98; H185 5.60 5.70 19.25", "saddle 2": "O125 6.98 1.36 14.99; O136 4.70 1.80 16.01; O144 6.36 3.75 16.21; Al147 5.58 5.53 16.87; Al150 3.19 1.05 16.75; Al151 6.45 1.95 16.74; O156 6.39 0.15 17.05; O162 8.28 2.05 17.26; O173 4.88 1.59 18.48; H178 5.23 0.79 18.90; F181 4.73 3.72 19.60; H182 7.27 4.75 18.32; O183 6.40 5.16 18.54; H184 4.76 2.36 19.15; H185 5.81 4.53 19.12", "the path's end": "O125 6.96 1.37 15.02; O136 4.70 1.81 16.14; O144 6.38 3.78 16.13; Al147 5.62 5.50 16.85; Al150 3.16 1.01 16.86; Al151 6.49 2.01 16.86; O156 6.38 0.17 17.10; O162 8.35 2.05 17.20; O173 3.84 0.68 18.60; H178 3.84 -0.33 18.74; F181 5.90 2.48 18.47; H182 7.49 4.82 18.10; O183 6.55 5.02 18.47; H184 4.75 1.01 18.71; H185 6.26 4.13 18.76"}, "notes_on_the_results": {"doubts": ["The path's start lies 0.64 eV above the adsorbed complex. No path up to it was converged, so a higher saddle may lie there.", "At the path's start O183–H184 parted already. No saddle was located for that, and one may lie higher.", "In the adsorbed complex, from which the barrier counts, the gas is bonded to Al147 and not to the reacting site. It binds there by 2.85 eV in r²SCAN+rVV10, so much of that value may be its release, and not the reaction's own barrier."]}, "run_times": ["search for the step's paths with the learned potential PET-MAD and D3(BJ) (185 atoms): 8,883 s on 16 vCPUs (AMD EPYC).", "starts for a second search with the learned potential PET-MAD and D3(BJ) (185 atoms): 856 s on 8 vCPUs (AMD EPYC).", "searches for saddles and their ends with a learned potential, and not DFT (185 atoms): 265 s on one shared H100.", "single points on a second search's paths with the learned potential PET-MAD and D3(BJ) (185 atoms): 179 s on 4 vCPUs (AMD EPYC).", "r²SCAN+rVV10 relaxation in VASP, with the learned potential PET-MAD choosing the steps, 11 runs (179 to 185 atoms): 309 to 1,195 s each on 32 vCPUs (AMD EPYC, Intel Xeon).", "r²SCAN+rVV10 single point in VASP, after a rough start in RPBE, 17 runs (179 to 185 atoms): 253 to 560 s each on 32 vCPUs (AMD EPYC, Intel Xeon).", "r²SCAN+rVV10 relaxation of a molecule in VASP, with the learned potential PET-MAD choosing the steps, 4 runs (2 to 3 atoms): 79 to 117 s each on 8 vCPUs (AMD EPYC).", "r²SCAN+rVV10 single point of a molecule in VASP, after a rough start in RPBE, 4 runs (2 to 3 atoms): 83 to 94 s each on 8 vCPUs (AMD EPYC).", "r²SCAN+rVV10 search for saddles and their ends in VASP, with the learned potential PET-MAD choosing the steps (185 atoms): 15,656 s on 32 vCPUs (Intel Xeon).", "search for the lowest product with the learned potential PET-MAD and D3(BJ), 2 runs (182 to 185 atoms): 451 to 650 s each on 16 vCPUs (AMD EPYC, Intel Xeon).", "first guesses at the step's saddles with the learned potential PET-MAD and D3(BJ) (182 atoms): 562 s on 16 vCPUs (AMD EPYC).", "relaxations with a learned potential, and not DFT (179 atoms): 33 s on one shared H100.", "checks of the proposed structures with the learned potential PET-MAD and D3(BJ) (182 atoms): 50 s on 8 vCPUs (Intel Xeon).", "relaxations with the learned potential PET-MAD and D3(BJ) (179 atoms): 52 s on 8 vCPUs (Intel Xeon).", "rev-vdW-DF2 single point of a molecule in VASP, after a rough start in RPBE, 4 runs (2 to 3 atoms): 34 to 38 s each on 8 vCPUs (AMD EPYC, Intel Xeon).", "RPBE single point of a molecule in VASP, after a rough start in RPBE, 4 runs (2 to 3 atoms): 18 to 20 s each on 8 vCPUs (AMD EPYC, Intel Xeon).", "HSE06-D3(BJ) single point of a molecule in VASP, after a rough start in RPBE, 4 runs (2 to 3 atoms): 23 to 30 s each on 8 vCPUs (AMD EPYC, Intel Xeon).", "rev-vdW-DF2 single point in VASP, after a rough start in RPBE, 6 runs (179 to 185 atoms): 235 to 866 s each on 16 vCPUs (AMD EPYC, Intel Xeon).", "RPBE single point in VASP, after a rough start in RPBE, 6 runs (179 to 185 atoms): 218 to 407 s each on 16 vCPUs (AMD EPYC, Intel Xeon).", "HSE06-D3(BJ) single point in VASP, after a rough start in RPBE, 6 runs (179 to 185 atoms): 434 to 957 s each on 32 vCPUs (AMD EPYC, Intel Xeon).", "r²SCAN+rVV10 force constants by finite differences in VASP, 6 runs (179 to 185 atoms): 6,140 to 11,454 s each on 32 vCPUs (AMD EPYC, Intel Xeon).", "r²SCAN+rVV10 force constants by finite differences in VASP, 4 runs (2 to 3 atoms): 263 to 425 s each on 8 vCPUs (AMD EPYC, Intel Xeon)."]}